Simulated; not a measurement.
{"formula": "Ru2Ge3", "space_group": "P-4c2", "property": "band gap", "method": {"name": "HSE06, without phonons or spin–orbit coupling, but for the values that name the coupling", "program": "dft", "known_error": "In our tests on 13 compounds of Ru, Rh or Os without moments, to which it gave under 2.3 eV, HSE06's gap was always wider than the measured one, by 0.35 eV on average."}, "notes": ["The remaining notes are on the crystal's structure and ground state.", "A real form can lie above another if it is made at high pressure or temperature. DFT can also misrank two forms, as r²SCAN puts rutile above anatase, and hcp Co above bcc."], "structure": {"cell": {"a": 5.736, "c": 9.278}, "sites": [["Ru", "2a", 0, 0, 0.25], ["Ru", "2d", 0.5, 0.5, 0], ["Ru", "4i", 0, 0.5, 0.1233], ["Ge", "4e", 0.3265, 0.3265, 0.25], ["Ge", "8j", 0.1517, 0.2823, 0.9143]], "relaxed_in": "r²SCAN", "starting_structure": "a calculated one from the Materials Project"}, "values": {"band_gap_eV": 0.78, "gap_type": "direct", "valence_top_at": "Γ", "conduction_bottom_at": "Γ", "least_direct_gap_eV": 0.78, "band_gap_with_spin_orbit_eV": 0.78}, "measured": ["Measured: band gap 0.34 eV (tetragonal (high-temperature), high-temperature phase, from resistivity, resistivity vs temperature).", "Measured: band gap 0.34 eV (high-temperature, thermal gap).", "Measured: band gap 0.34 eV (tetragonal high-temperature phase, high-temperature phase, gap derived from resistivity, resistivity vs temperature)."], "ground_state": {"method": "r²SCAN", "program": "dft", "energy_above_hull_meV_per_atom": 6, "band_gap_eV": 0.46, "magnetic_order": "none"}, "notes_on_the_results": {"notes": ["Spin–orbit coupling doesn't change the gap in r²SCAN on this structure, and so is taken not to change HSE06's.", "The remaining notes are on the crystal's structure and ground state.", "The crystal lies 6 meV per atom above another structure of this formula, one from the Materials Project in space group Pbcn."]}, "run_times": {"this_property": ["HSE06 single point with band energies (20 atoms, 75 k-points, bands at 2 k-points): 2.4 min on 16 vCPUs (AMD EPYC).", "r²SCAN+SOC single point with band energies (20 atoms, 75 k-points, with a search for the band edges): 8.9 min on 16 vCPUs (AMD EPYC).", "Together these used 3.0 vCPU-hours.", "Of these, the runs added for a study of the band edges with spin–orbit coupling used 2.4 vCPU-hours."]}}